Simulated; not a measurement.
{"formula": "Ti3TaFe2", "space_group": "P4/mmm", "property": "relaxed structure and formation energy", "method": {"name": "r²SCAN", "program": "dft", "known_error": "On magnetic metals in our tests, it missed measured formation enthalpies by 0.08 eV per atom and volumes by 2% on average. Its competing phases and elements may have used any of our builds. Put on one zero, their energies agreed within 0.13 meV per atom in nine of ten, but about one magnetic run in fifty ended in another state."}, "notes": ["A learned potential took the relaxation's first steps, and DFT finished it. No distortion of lower symmetry was looked for, except any that an order of spins or orbitals brings, so the crystal may be unstable against one.", "The values with spin–orbit coupling rest on a further run, with no atom moved and the spins started along c. All the others leave it out.", "The hull is built from a list of measured and predicted phases of these elements, in the same method. Most of those were relaxed by a learned potential and then loosely by DFT, which in a few left the potential's cell as it was.", "In our tests the cohesive energies of 22 transition metals missed by 0.4 eV per atom on average, and a compound carries its elements' errors in proportion.", "The states at the Fermi level are averaged over about 0.1 eV.", "A label such as Ti1 counts that element's sites, in the structure's order.", "The formation energy is relative to ω-Ti (lower in r²SCAN than its usual form), bcc Ta and ferromagnetic bcc Fe.", "Our list of phases has no other structure of this formula, so none was compared.", "r²SCAN puts the magnetic metals Cr, Fe and Co too low in energy beside many of their compounds, so one that has been made can seem unstable, most of all where that element is among its competing phases. In our tests, the formation energies of CoSb, Co₂P, Zr₂Co, HfCo₂, FeGe, FeSi and Cr₃Si lay about 0.1 to 0.2 eV per atom above measured ones, but those of Pt's alloys with Cr or Fe (CrPt₃, FePt, FePt₃ and Fe₃Pt) lay about as far below.", "r²SCAN can give a metal moments that are too large, or that the real one lacks, and can choose the wrong order."], "caution": "Some of these results are doubtful; see the notes after them.", "values": {"formation_energy_eV_per_atom": -0.114, "energy_above_hull_meV_per_atom": 40, "cohesive_energy_eV_per_atom": 5.34, "band_gap_eV": 0.0, "states_at_fermi_level_per_eV_per_atom": 0.67, "unenhanced_sommerfeld_coefficient_mJ_per_K2_per_mol_of_atoms": 1.58, "density_g_per_cm3": 8.31, "volume_Å3_per_atom": 14.53, "magnetic_order": "ferrimagnetic", "kind_of_order_is_decided_in_this_method": false, "net_moment_μB_per_formula_unit": 0.28, "formation_energy_with_spin_orbit_eV_per_atom": -0.118, "band_gap_with_spin_orbit_eV": 0.0, "states_at_fermi_level_with_spin_orbit_per_eV_per_atom": 0.65, "dimensions_of_bonding": 3, "is_polar": false, "nearest_neighbours_Å": {"Ti–Fe": 2.54, "Ti–Ta": 2.9}, "neighbours": {"Ti1": "8 Fe at 2.58 Å and 6 Ti (2 at 2.91 and 4 at 2.98 Å)", "Ti2": "4 Fe at 2.54 Å, 4 Ta at 2.90 Å and 5 Ti (1 at 2.91 and 4 at 2.98 Å)", "Ta": "8 Ti at 2.90 Å and 4 Ta at 2.98 Å", "Fe": "8 Ti (4 at 2.54 and 4 at 2.58 Å) and 5 Fe at 2.98 Å"}, "shortest_distances_of_other_pairs_Å": {"Ta–Fe": 3.41}, "lowest_mixture_of_other_formulas": [{"formula": "TiFe", "space_group": "Pm-3m", "share_of_atoms": 0.667, "formation_energy_eV_per_atom": -0.228, "structure_is_from": "the Materials Project"}, {"formula": "Ta", "space_group": "P-42_1m", "share_of_atoms": 0.167, "formation_energy_eV_per_atom": -0.01, "lies_below_the_elements_reference": true, "structure_is_from": "the Materials Project"}, {"formula": "Ti", "share_of_atoms": 0.167}], "energy_above_that_mixture_meV_per_atom": 40}, "structure": {"cell": {"a": 2.983, "c": 9.797}, "sites": [["Ti", "1a", 0, 0, 0], ["Ti", "2g", 0, 0, 0.2973], ["Ta", "1d", 0.5, 0.5, 0.5], ["Fe", "2h", 0.5, 0.5, 0.152]], "relaxed_in": "r²SCAN", "before_relaxation": {"source": "a calculated one from the Alexandria database", "space_group": "P4/mmm", "cell": {"a": 2.974, "c": 9.826}, "sites": [["Ti", "1a", 0, 0, 0], ["Ti", "2g", 0, 0, 0.2995], ["Ta", "1d", 0.5, 0.5, 0.5], ["Fe", "2h", 0.5, 0.5, 0.1504]]}}, "notes_on_the_results": {"notes": ["The magnetic order is undecided, since the lowest states are too close to rank with confidence."]}, "run_times": {"relaxation_and_ground_state": ["The learned potential PET-OMat, first guess at the structure, which DFT may not use (6 atoms): 9 s on 4 vCPUs (AMD EPYC).", "r²SCAN single point, 5 runs (6 atoms, spin-polarised): from 20 s (324 k-points, light settings) to 2.0 min (128 k-points) on 4 vCPUs (AMD EPYC), summing to 3.7 min.", "r²SCAN relaxation, 6 runs (spin-polarised): from 9 s (6 atoms, 486 k-points, 4 steps) to 32 s (12 atoms, 243 k-points, 8 steps) on 16 vCPUs (AMD EPYC), summing to 1.9 min.", "r²SCAN single point, 19 runs: from 6 s (6 atoms, 432 k-points, light settings) to 39 s (12 atoms, 216 k-points, spin-polarised, light settings) on 4 vCPUs (AMD EPYC), summing to 6.8 min.", "r²SCAN single point with band energies (6 atoms, 972 k-points, bands at 241 k-points, spin-polarised): 15 s on 16 vCPUs (AMD EPYC).", "r²SCAN single point with density of states (6 atoms, 200 k-points, 1,600-point k-mesh for the density of states, spin-polarised): 23 s on 4 vCPUs (AMD EPYC).", "r²SCAN+SOC single point with density of states (6 atoms, 200 k-points, 1,600-point k-mesh for the density of states): 22 s on 16 vCPUs (AMD EPYC).", "Together these used 84 vCPU-minutes."]}}